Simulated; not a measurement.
{"formula": "MgMn2S4", "space_group": "I4_1/amd", "property": "Bader charges", "method": {"name": "r²SCAN, with Bader's analysis of the density", "program": "our DFT code", "known_error": "In our tests on over 100 crystals, our DFT code's and VASP's mean charges of an element differed by 0.01 e in the median, and by about 0.3 e at most, in perchlorates, where our DFT code's match a calculation with all the electrons."}, "notes": ["A Bader charge is not an oxidation state: in a salt it's usually smaller, and in an alloy it also counts how the atoms share the space.", "Our own script averages the atoms' charges, and gives any maximum of the density on a bond between two like atoms of a non-metal or metalloid to those atoms.", "Electrons between the atoms, as in an electride, count as an atom's unless the density has a maximum there.", "The remaining notes are on the crystal's structure and ground state.", "Without a U, r²SCAN can turn an insulating sulfide or selenide with moments into a metal, as r²SCAN did GaV₄S₈ in our tests, though most such metals had no gap in HSE06 either.", "r²SCAN can give a metal moments that are too large, or that the real one lacks, and can choose the wrong order."], "caution": "The crystal's structure or ground state is in some doubt; see the notes after the results.", "values": {"mean_charges_e": {"Mg": 1.67, "Mn": 1.37, "S": -1.1}, "mean_basin_volumes_Å3": {"Mg": 6.4, "Mn": 10.1, "S": 27.1}}, "structure": {"origin_choice": 2, "cell": {"a": 7.478, "c": 9.647}, "sites": [["Mg", "4a", 0, 0.75, 0.125], ["Mn", "8d", 0, 0, 0.5], ["S", "16h", 0, 0.0268, 0.2567]], "relaxed_in": "r²SCAN", "starting_structure": "a calculated one from the Materials Project"}, "ground_state": {"method": "r²SCAN", "program": "our DFT code", "energy_above_hull_meV_per_atom": 61, "magnetic_order": "antiferromagnetic"}, "notes_on_the_results": {"notes": ["The remaining notes are on the crystal's structure and ground state.", "The crystal's relaxation began in space group Fd-3m with 14 atoms in the primitive cell, and didn't keep that symmetry.", "Another structure of this formula, one from the Materials Project in space group Imma, lies 19 meV per atom below the crystal.", "Against the structure on which the magnetic orders were first compared, the lowest one's relaxation strains the crystal by up to 6.5% and shifts atoms by up to 0.06 Å."]}, "run_times": {"this_property": ["Our DFT code, r²SCAN single point with Bader charges (14 atoms, 7×7×7 k-mesh, spin-polarised): 46 s on 16 vCPUs (Intel Xeon)."]}}